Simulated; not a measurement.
{"formula": "HgCd2Te2Se", "space_group": "Cmc2_1", "property": "point defect", "of": {"defect": "Li on Cd's site"}, "method": {"name": "r²SCAN+rVV10 supercell at one k-point, searched from several starting structures in PBEsol, corrected for its size, and set against HSE06's band edges", "program": "VASP 6.6.1, with our DFT code for the band edges and the permittivity, and pydefect 0.10.1 for the correction", "known_error": "Twenty-four acceptors' levels were 0.26 eV from measured ones on average, and mostly too deep; formation energies were 0.5 eV off for Schottky and Frenkel pairs, nearly all in halides, and a like calculation of neutral oxygen vacancies was 0.8 eV off."}, "notes": ["Charges from +1 to −1 were calculated, in a supercell of 48 atoms whose images lie 10.8 Å apart. There, at one mean-value k-point, away from Γ, VASP relaxed ten defect structures with PBEsol, and then, with r²SCAN+rVV10, the best at each charge that the defect held. A relaxation stops, often at its first step in the second functional, once it is predicted to gain under 4 meV more in the first or 8 meV in the second, and that gain is counted. One that runs out of steps may have up to 50 meV left. The size correction (after Kumagai and Oba) uses a static permittivity of 12.6 to 13.7 by axis.", "Only the nearest neighbours are listed, so longer bonds may be left out.", "The remaining notes are on the crystal's structure and ground state.", "Without spin–orbit coupling, a narrow gap in r²SCAN+rVV10 of a compound of Sb, Te, Hg or Tl can be too wide as well as too narrow.", "With spin–orbit coupling a gap in r²SCAN+rVV10 is usually too narrow, so it needn't be nearer the real one than the gap without."], "caution": "Some of these results are doubtful; see the notes after them.", "structure": {"cell": {"a": 13.528, "b": 7.801, "c": 7.404}, "sites": [["Hg", "4a", 0, 0.1631, 0], ["Cd", "8b", 0.158, 0.3232, 0.4751], ["Te", "8b", 0.1656, 0.3336, 0.8561], ["Se", "4a", 0, 0.1575, 0.361]], "relaxed_in": "r²SCAN+rVV10", "starting_structure": "a calculated one from the Alexandria database"}, "values": {"host_band_gap_eV": 1.01, "stable_charges": [0, -1], "transition_levels": [{"charges": "0/-1", "above_valence_band_eV": 0.03, "below_conduction_band_eV": 0.98, "kind": "shallow acceptor"}], "formation_energy_with_fermi_level_at_valence_band_top_eV": {"0": 0.94, "-1": 0.97}, "formation_energy_with_fermi_level_in_mid_gap_eV": 0.46, "growth_for_these_energies": {"favours_the_defect": "most", "chemical_potentials_from_elements_at_0_K_eV": {"Li": -1.92, "Cd": -1.03}, "in_equilibrium_with": ["the phases into which the crystal would decompose, in its place", "elemental Te", "solid CdSe from the Materials Project", "solid CdTe from the Materials Project", "solid Li₂Se from the Materials Project"]}}, "ground_state": {"method": "r²SCAN+rVV10", "program": "our DFT code", "energy_above_hull_meV_per_atom": 35, "magnetic_order": "none"}, "notes_on_the_results": {"notes": ["Aligned by the mean electrostatic potential, HSE06's valence-band top lies 0.22 eV below r²SCAN+rVV10's, and its conduction-band bottom 0.22 eV above r²SCAN+rVV10's, whose gap is 0.57 eV with the supercell's settings. These values leave out spin–orbit coupling, which narrows the ground state's gap by 0.19 eV. Unless it is said below, a deep level stays put while those edges move, so its depth changes by that edge's shift.", "The level (0/−1) is shallow: no deeper state of its hole was found by a search that began in PBEsol, and a hydrogen-like model with a calculated band mass of 0.36 free-electron masses binds it by roughly 0.028 eV.", "At a charge of −1, it has 1 Se at 2.50 Å and 3 Te at 2.74 Å, where Cd had 1 Se at 2.64 Å and 3 Te at 2.82 Å.", "These energies put the crystal 35 meV per atom above its competing phases of other formulas, so it is taken as level with them, which narrows the chemical potentials' range or fixes them.", "With the Fermi level at the valence-band top, the formation energy is 1.95 eV at a charge of +1. By these runs that charge is never stable, and in a larger cell the defect may not keep it.", "With the Fermi level less than 0.04 eV below the conduction-band bottom its energy is below zero, so it would form until it had pushed the Fermi level back."]}, "run_times": {"this_property": ["Our DFT code, r²SCAN single point, 2 runs (12 atoms): 14 s (3×3×3 k-mesh) and 35 s (5×5×5 k-mesh) on 4 vCPUs (AMD EPYC).", "Our DFT code, r²SCAN single point with band energies (12 atoms, 72 k-points, bands at 76 k-points): 23 s on 16 vCPUs (AMD EPYC).", "Our DFT code, r²SCAN single point with band energies (12 atoms, 72 k-points, bands at 4 k-points): 23 s on 4 vCPUs (AMD EPYC).", "Our DFT code, HSE06 single point (12 atoms, 36 k-points): 2.3 min on 16 vCPUs (AMD EPYC).", "Our DFT code, r²SCAN single point with band energies (12 atoms, 60 k-points, bands at 4 k-points): 24 s on 4 vCPUs (AMD EPYC).", "Our DFT code, r²SCAN DFPT Γ-point phonons, permittivity and Born charges with their ground state (12 atoms, 5×5×5 k-mesh, further k-points of its own for the field's response): 3.7 min on 16 vCPUs (AMD EPYC).", "pydefect, finite-size charge corrections, 9 runs: 2 to 3 s each on 4 vCPUs (AMD EPYC), summing to 20 s.", "Its runs, timed or not, include those on the perfect crystal, and any on an element, but not those behind its hull of competing phases."]}}